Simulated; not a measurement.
{"formula": "Y2Pd2O7", "space_group": "Fd-3m", "property": "lattice thermal conductivity", "of": {"temperature_K": 600}, "method": {"name": "the phonons' Boltzmann equation with three-phonon, four-phonon and isotope scattering, and wave-like tunnelling between branches, on forces from r²SCAN", "program": "The DFT code, phono3py 4.13 and FourPhonon 1.3, with our own scripts for the force constants", "known_error": "In our test of r²SCAN near 300 K on 44 crystals that are bonded in three dimensions, it lay typically 13% above single crystals' measured values and 50% above polycrystals', and one in ten was off by a factor of 2."}, "notes": ["The crystal is taken as perfectly ordered, and any mixing of its elements on one kind of site, as in a solid solution, would usually lower the conductivity, and greatly if their masses differ widely.", "The conductivity is a mean over directions, for the perfect lattice as it is at 0 K, whether or not that survives to this temperature.", "The force constants were fitted to the forces in 32 randomly displaced supercells, with Born charges found by perturbation theory with r²SCAN.", "The strongest bonds set the cubic forces' share, which says little of a loosely held atom.", "The carriers' medians are weighted by the heat that each mode carries, and that of the free path needn't be the product of the other two. These medians follow whichever modes still carry the heat, so more scattering can raise them.", "Branches are counted from the lowest at each wavevector.", "The phonons' mesh has 343 wavevectors, and a listed mode's share of the heat is that of all its equivalent wavevectors together. The modes nearest Γ also stand for the longer waves that the mesh misses, so their shares, and those of the lowest frequencies, depend on the mesh.", "Tunnelling between branches is in the conductivity, and is left out of the shares of the heat and of the medians.", "Wavevectors q are in the reciprocal axes of the conventional cell.", "The remaining notes are on the crystal's structure and ground state.", "In our tests on compounds of Rh, Ir, Pd, Pt or Au with oxygen or a halogen, the gap in r²SCAN was typically 30 to 50% narrower than HSE06's, which may itself be too wide."], "values": {"conductivity_W_per_m_K": 6.8, "isotopically_pure_conductivity_W_per_m_K": 6.8, "conductivity_in_100_nm_grains_W_per_m_K": 4.2, "frequency_below_which_heat_is_carried_in_100_nm_grains_cm-1": {"50%": 81, "90%": 267}, "percent_of_heat_by_the_lowest_three_branches_in_100_nm_grains": 63, "lattice_thermal_diffusivity_mm2_per_s": 2.1, "isochoric_heat_capacity_MJ_per_m3_K": 3.23, "heat_carriers": {"median_free_path_nm": 55, "median_speed_km_per_s": 3.8, "median_lifetime_ps": 15, "percent_of_heat_capacity_that_carries_half_the_heat": 0.45}, "frequency_below_which_heat_is_carried_cm-1": {"50%": 61, "90%": 182}, "percent_of_heat_by_frequency_cm-1": {"0 to 50": 26, "50 to 100": 50, "100 to 150": 10, "150 to 200": 5, "200 to 250": 3, "250 to 300": 2, "over 300": 5}, "percent_of_heat_by_branch": {"1": 30, "2": 24, "3": 23, "4": 0, "5": 1, "6": 3, "7 to 66": 19}, "modes_that_carry_the_most_heat": [{"branch": 3, "at": "q = (1/7, 1/7, 1/7)", "equivalent_wavevectors": 8, "frequency_cm-1": 59, "speed_km_per_s": 7.1, "lifetime_ps": 20, "percent_of_heat": 11.1}, {"branch": 3, "at": "q = (2/7, 0, 0)", "equivalent_wavevectors": 6, "frequency_cm-1": 66, "speed_km_per_s": 6.9, "lifetime_ps": 25, "percent_of_heat": 9.0}, {"branch": 2, "at": "q = (1/7, 1/7, 1/7)", "equivalent_wavevectors": 8, "frequency_cm-1": 32, "speed_km_per_s": 3.8, "lifetime_ps": 44, "percent_of_heat": 6.9}, {"branch": 1, "at": "q = (1/7, 1/7, 1/7)", "equivalent_wavevectors": 8, "frequency_cm-1": 32, "speed_km_per_s": 3.8, "lifetime_ps": 44, "percent_of_heat": 6.9}, {"branch": 1, "at": "q = (2/7, 2/7, 0)", "equivalent_wavevectors": 12, "frequency_cm-1": 49, "speed_km_per_s": 3.5, "lifetime_ps": 42, "percent_of_heat": 6.7}, {"branch": 1, "at": "q = (3/7, 1/7, 1/7)", "equivalent_wavevectors": 24, "frequency_cm-1": 60, "speed_km_per_s": 3.6, "lifetime_ps": 15, "percent_of_heat": 4.6}, {"branch": 2, "at": "q = (3/7, 1/7, 1/7)", "equivalent_wavevectors": 24, "frequency_cm-1": 61, "speed_km_per_s": 3.6, "lifetime_ps": 13, "percent_of_heat": 3.9}, {"branch": 1, "at": "q = (2/7, 0, 0)", "equivalent_wavevectors": 6, "frequency_cm-1": 38, "speed_km_per_s": 4.0, "lifetime_ps": 24, "percent_of_heat": 2.8}], "heat_capacity_weighted_anharmonic_linewidth_percent_of_frequency": 3.1, "cubic_forces_at_classical_thermal_displacements_percent_of_harmonic": 18, "four_phonon_percent_of_heat_carrying_phonons_scattering": 8, "tunnelling_percent_of_conductivity": 9}, "structure": {"origin_choice": 2, "cell": {"a": 10.141}, "sites": [["Y", "16c", 0, 0, 0], ["Pd", "16d", 0.5, 0.5, 0.5], ["O", "8a", 0.125, 0.125, 0.125], ["O", "48f", 0.4118, 0.125, 0.125]], "relaxed_in": "r²SCAN", "starting_structure": "a calculated one from the Alexandria database"}, "ground_state": {"method": "r²SCAN", "program": "dft", "energy_above_hull_meV_per_atom": 0, "magnetic_order": "none"}, "notes_on_the_results": {"notes": ["The conductivity would be 9% higher without four-phonon scattering, and unchanged in the relaxation-time approximation.", "Our own correction for the longest sound waves, which phono3py's mesh samples poorly, gives 18% of the conductivity.", "The grains' walls are taken to scatter every phonon. The conductivity in grains includes 0.60 W/(m K) of tunnelling, which was calculated again with the walls' scattering added to the modes' widths.", "Tunnelling isn't calculated again for the mean values without four-phonon scattering and with one isotope of each element, but is held at 0.61 W/(m K).", "By the fitted force constants, the lowest optical mode at Γ is 99 cm⁻¹, with 97% of its kinetic energy on Y; and the lowest mode of the waves that double the cell, at L, is 90 cm⁻¹, moving the atoms mostly across the wavevector, with 73% of its kinetic energy on Y, 13% on O and 13% on Pd. A mode can be low because its atoms are heavy, so these shares needn't show which atom is held most loosely.", "A separate calculation of its harmonic spectrum, by frozen waves, found no imaginary mode at its own wavevectors."]}, "run_times": {"this_property": ["Drawing of randomly displaced supercells: 1 s on 4 vCPUs (AMD EPYC).", "r²SCAN single point, 36 runs: from 12 s (66 atoms, 9 k-points) to 39 s (110 atoms, 12 k-points) on 16 vCPUs (AMD EPYC), summing to 15 min.", "r²SCAN DFPT permittivity and Born charges with their ground state (22 atoms, 4×4×4 k-mesh, further k-points of its own for the field's response): 17 s on 16 vCPUs (AMD EPYC).", "phono3py and FourPhonon, phonon Boltzmann transport with three-phonon scattering and randomly sampled four-phonon processes, after a fit of force constants to given forces (22 atoms, 343 three-phonon q-points): 2.5 min on 16 vCPUs (AMD EPYC).", "Together these used 4.8 vCPU-hours."]}}